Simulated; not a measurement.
{"formula": "Sr2CaMoO6", "space_group": "P2_1/c", "property": "point defect", "of": {"defect": "Sr vacancy"}, "method": {"name": "r²SCAN supercell at one k-point, searched from several starting structures in PBEsol, corrected for its size, and set against HSE06's band edges", "program": "VASP 6.6.1, with our DFT code for the band edges and the permittivity, and pydefect 0.10.1 for the correction", "known_error": "This sort of defect wasn't checked systematically, but donors' levels deeper than 0.1 eV were 0.4 eV from measured ones on average, and anion vacancies' 0.6 eV; formation energies were 0.5 eV off for Schottky and Frenkel pairs, nearly all in halides, and a like calculation of neutral oxygen vacancies was 0.8 eV off."}, "notes": ["Charges from +4 to −2 were calculated, in a supercell of 80 atoms whose images lie 11.5 Å apart. There, at one mean-value k-point, away from Γ, VASP relaxed 57 defect structures with PBEsol, and then, with r²SCAN, the best at each charge that the defect held. A relaxation stops, often at its first step in the second functional, once it is predicted to gain under 4 meV more in the first or 8 meV in the second, and that gain is counted. One that runs out of steps may have up to 50 meV left. The size correction (after Kumagai and Oba) uses a static permittivity of 21 to 25 by axis.", "Only the nearest neighbours are listed, so longer bonds may be left out.", "The remaining notes are on the crystal's structure and ground state.", "The gap in r²SCAN is typically 20 to 30% too narrow, by our tests."], "caution": "Some of these results are doubtful; see the notes after them.", "structure": {"cell": {"a": 5.749, "b": 5.871, "c": 9.979, "beta": 124.98}, "sites": [["Sr", "4e", 0.2583, 0.044, 0.7486], ["Ca", "2a", 0, 0, 0], ["Mo", "2d", 0.5, 0, 0.5], ["O", "4e", 0.191, 0.0268, 0.2733], ["O", "4e", 0.2714, 0.687, 0.04], ["O", "4e", 0.3644, 0.2322, 0.0475]], "relaxed_in": "r²SCAN", "starting_structure": "a measured one from the Crystallography Open Database"}, "values": {"stable_charges": null, "transition_levels": null, "formation_energy_with_fermi_level_at_valence_band_top_eV": null, "formation_energy_with_fermi_level_in_mid_gap_eV": null}, "ground_state": {"method": "r²SCAN", "program": "our DFT code", "energy_above_hull_meV_per_atom": 0, "magnetic_order": "none"}, "notes_on_the_results": {"notes": ["The band edges are HSE06's, by our DFT code, 3.8 eV apart. Aligned by the mean electrostatic potential, HSE06's valence-band top lies 0.74 eV below r²SCAN's, and its conduction-band bottom 0.27 eV above r²SCAN's, whose gap is 2.78 eV with the supercell's settings. Unless it is said below, a deep level stays put while those edges move, so its depth changes by that edge's shift.", "The defect's levels aren't settled, since at a charge of +4 the whole cell rearranged. Started from the same rearrangement, the perfect supercell gains nothing that matters in PBEsol, so the rearrangement is the defect's own, and reaches too far for this cell.", "The study goes on without counting those runs of the defect, so none of the numbers below is settled. That leaves no calculated state at a charge of +4, though one there may be stable. It may lie far lower, so any formation energy below may be far too high, and any charge beyond those that were calculated is a guess. As the Fermi level rises through the gap, the defect's charge goes from +2 to +1, then −2. (+2/+1) lies 0.60 eV above the valence-band top and 3.18 eV below the conduction-band bottom. (+1/−2) lies 1.55 eV above the valence-band top and 2.23 eV below the conduction-band bottom. It takes more than one electron at once (negative U), and there the charge 0 lies 0.13 eV higher and −1 lies 0.04 eV higher with its hole self-trapped (and its self-interaction taken out).", "At a charge of −2, its 8 nearest O (at first 2.50 to 2.90 Å away) move about 0.15 Å outwards. At a charge of +1, with one unpaired electron and 94% of the atoms' spin on two O, one O atom nearby moves 1.2 Å, and then has 1 O at 1.34 Å, while one other O atom moves 0.8 Å towards the site. At a charge of +2, one O atom nearby moves 3.1 Å, into the empty site, and then has 2 O at 1.47 to 1.53 Å.", "Formation energy, not settled: 2.69 eV with the Fermi level in mid-gap (1.21 eV at the valence-band top and −1.09 eV at the conduction-band bottom), under the conditions of growth that favour the defect most, with a chemical potential, counted from the element at 0 K, of −5.16 eV for Sr, in equilibrium with O₂ gas at 1000 K and 1 bar, solid CaO from the Materials Project and solid SrMoO₄ from the Materials Project. Under the conditions that favour it least, it costs 2.87 eV more. Where the energy is below zero, the defect would form until it had moved the Fermi level.", "At a charge of +1 the defect can capture an electron from the conduction-band bottom, which frees 2.10 eV. Its luminescence isn't settled, since its levels aren't, so these numbers are only for information. The atoms then move, by 12.2 amu^½ Å in mass-weighted distance, and give 1.67 eV to phonons, so the emission peaks at 0.42 eV. Of that relaxation, 0.34 eV is the correction for the cell's size, mostly for the ions' polarisation beyond it. The motion and its forces are only those within the cell. By the forces that set off that motion, the phonons' mean energy is 69 meV, and so the Huang–Rhys factor is 24. That makes the band 0.80 eV wide at half its height in the cold, and 0.86 eV at 300 K. The two states' parabolas cross 0.03 eV up, which is the classical barrier to capture without light. Any error in HSE06's gap passes into these energies. This capture is at the level (+1/0), 1.69 eV above the valence-band top and 2.10 eV below the conduction-band bottom. That isn't among the levels above, since the state at a charge of 0 misses being stable by 0.13 eV where it comes nearest. In that state, its 8 nearest O (at first 2.50 to 2.90 Å away) move by 0.1 to 0.8 Å outwards, and two O have formed a bond of 1.49 Å.", "At a charge of +4, +3 and +2 at least one starting structure didn't settle, or rearranged the whole cell, and is left out. At a charge of 0 or above, the vacancy's holes can bond the anions around it in many ways. So further starting structures brought those anions together, or moved one towards the empty site. The most promising new structures, if any, were also relaxed in r²SCAN, and count where it finds them clearly lower. A still lower one isn't ruled out.", "These further numbers aren't settled. A state at a charge of +4 isn't counted, since the whole cell rearranged. If it is counted, then by r²SCAN's own states, at +4, +2, +1, 0 and −2, without the trapped one, (+4/+1) lies 0.80 eV above the valence-band top."]}, "run_times": {"this_property": ["Our DFT code, r²SCAN single point (20 atoms, 36 k-points): 19 s on 4 vCPUs (AMD EPYC).", "Our DFT code, HSE06 single point with band energies (20 atoms, 36 k-points, bands at 6 k-points): 3.0 min on 16 vCPUs (AMD EPYC).", "Our DFT code, r²SCAN single point with band energies (20 atoms, 64 k-points, bands at 4 k-points): 29 s on 4 vCPUs (AMD EPYC).", "Our DFT code, r²SCAN DFPT Γ-point phonons, permittivity and Born charges with their ground state (20 atoms, 60 k-points, further k-points of its own for the field's response): 63 s on 16 vCPUs (AMD EPYC).", "pydefect, finite-size charge corrections, 48 runs: 2 to 4 s each on 4 vCPUs, summing to 1.9 min.", "Its runs, timed or not, include those on the perfect crystal, and any on an element, but not those behind its hull of competing phases."]}}